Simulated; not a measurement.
{"formula": "Sc6RhPd5", "space_group": "Cmmm", "property": "relaxed structure and formation energy", "method": {"name": "r²SCAN", "program": "dft", "known_error": "On alloys and other crystals with few anions or none in our tests, it missed measured formation enthalpies by 0.05 eV per atom and volumes by 1.5% on average. Its competing phases and elements may have used any of our builds. Put on one zero, their energies agreed within 0.13 meV per atom in nine of ten, but about one magnetic run in fifty ended in another state."}, "notes": ["A learned potential took the relaxation's first steps, and DFT finished it. No distortion of lower symmetry was looked for, except any that an order of spins or orbitals brings, so the crystal may be unstable against one.", "The hull is built from a list of measured and predicted phases of these elements, in the same method. Most of those were relaxed by a learned potential and then loosely by DFT, which in a few left the potential's cell as it was.", "In our tests the cohesive energies of 22 transition metals missed by 0.4 eV per atom on average, and a compound carries its elements' errors in proportion.", "The states at the Fermi level are averaged over about 0.1 eV.", "A label such as Sc1 counts that element's sites, in the structure's order.", "The formation energy is relative to hcp Sc (ferromagnetic in r²SCAN, unlike the real metal; the moments lower that metal by about 40 meV per Sc atom), fcc Rh and fcc Pd (ferromagnetic in r²SCAN, unlike the real metal; the moments lower that metal by about 10 meV per Pd atom).", "Our list of phases has no other structure of this formula, so none was compared."], "values": {"formation_energy_eV_per_atom": -0.93, "energy_above_hull_meV_per_atom": 6, "cohesive_energy_eV_per_atom": 5.11, "band_gap_eV": 0.0, "states_at_fermi_level_per_eV_per_atom": 0.59, "unenhanced_sommerfeld_coefficient_mJ_per_K2_per_mol_of_atoms": 1.38, "density_g_per_cm3": 7.09, "volume_Å3_per_atom": 17.65, "magnetic_order": "none", "dimensions_of_bonding": 3, "is_polar": false, "nearest_neighbours_Å": {"Sc–Rh": 2.81, "Sc–Pd": 2.83}, "neighbours": {"Sc1": "2 Rh at 2.82 Å, 6 Pd (2 at 2.83, 2 at 2.86 and 2 at 2.87 Å) and 6 Sc (1 at 3.22, 4 at 3.26 and 1 at 3.35 Å)", "Sc2": "1 Rh at 2.81 Å, 7 Pd (3 at 2.83, 3 at 2.85 and 1 at 2.87 Å) and 6 Sc (1 at 3.25, 2 at 3.26 and 3 at 3.32 Å)", "Rh": "8 Sc (4 at 2.81 and 4 at 2.82 Å) and 6 Pd at 3.28 Å", "Pd1": "8 Sc (4 at 2.83 and 4 at 2.86 Å), 2 Rh at 3.28 Å and 4 Pd at 3.29 Å", "Pd2": "8 Sc (6 at 2.83 and 2 at 2.85 Å), 4 Pd (2 at 3.27 and 2 at 3.28 Å) and 2 Rh at 3.28 Å", "Pd3": "8 Sc (4 at 2.85 and 4 at 2.87 Å) and 6 Pd (2 at 3.26, 2 at 3.28 and 2 at 3.29 Å)"}, "lowest_mixture_of_other_formulas": [{"formula": "ScPd", "space_group": "Pm-3m", "share_of_atoms": 0.833, "formation_energy_eV_per_atom": -0.908, "structure_is_from": "the Materials Project"}, {"formula": "ScRh", "space_group": "Pm-3m", "share_of_atoms": 0.167, "formation_energy_eV_per_atom": -1.075, "structure_is_from": "the Materials Project"}], "energy_above_that_mixture_meV_per_atom": 6}, "structure": {"cell": {"a": 4.637, "b": 13.904, "c": 6.57}, "sites": [["Sc", "4k", 0, 0, 0.2452], ["Sc", "8n", 0, 0.3355, 0.2475], ["Rh", "2b", 0.5, 0, 0], ["Pd", "2c", 0.5, 0, 0.5], ["Pd", "4i", 0, 0.1671, 0], ["Pd", "4j", 0, 0.1674, 0.5]], "relaxed_in": "r²SCAN", "before_relaxation": {"source": "a calculated one from the Alexandria database", "space_group": "Cmmm", "cell": {"a": 4.692, "b": 14.053, "c": 6.524}, "sites": [["Sc", "4k", 0, 0, 0.2458], ["Sc", "8n", 0, 0.336, 0.2477], ["Rh", "2b", 0.5, 0, 0], ["Pd", "2c", 0.5, 0, 0.5], ["Pd", "4i", 0, 0.1674, 0], ["Pd", "4j", 0, 0.1675, 0.5]]}}, "notes_on_the_results": {"notes": ["The relaxed crystal is itself among the listed phases, one from Alexandria.", "No lower state came from starting with parallel spins."]}, "run_times": {"relaxation_and_ground_state": ["The learned potential PET-MAD, first guess at the structure, which DFT may not use (12 atoms): 11 s on 4 vCPUs (AMD EPYC).", "r²SCAN single point, 4 runs (12 atoms): from 16 s (144 k-points, light settings) to 27 s (144 k-points, spin-polarised, light settings) on 4 vCPUs, summing to 88 s.", "r²SCAN single point (12 atoms, 432 k-points): 10 s on 16 vCPUs (AMD EPYC).", "r²SCAN relaxation, 2 runs (12 atoms, 4 steps): 9 s (200 k-points) and 18 s (432 k-points) on 16 vCPUs (AMD EPYC).", "r²SCAN single point with band energies (12 atoms, 192 k-points, bands at 188 k-points): 14 s on 16 vCPUs (AMD EPYC).", "Together these used 20 vCPU-minutes."]}}